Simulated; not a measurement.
{"formula": "Mg2Ti2Pt3", "space_group": "R3m", "property": "plasma frequency and Fermi velocity", "method": {"name": "r²SCAN", "program": "The DFT code and BoltzTraP2 26.3.1", "known_error": "In our tests on 28 metals, its plasma frequencies missed the measured ones by 13% in the median and were mostly too high, most of all in the magnets Fe and FeSn, at 1.7 and 2.6 times the measured."}, "notes": ["BoltzTraP2 interpolated the bands from 512 irreducible k-points. The sums over the Fermi surface are at 300 K, without spin–orbit coupling. The plasma frequency is Drude's, unscreened. All electrons are taken to have one mean free path λ, which isn't calculated. Correlations that make electrons heavier are left out."], "caution": "Some of these results are doubtful; see the notes after them.", "structure": {"cell": {"a": 4.388, "c": 21.272}, "sites": [["Mg", "3a", 0, 0, 0], ["Mg", "3a", 0, 0, 0.4902], ["Ti", "3a", 0, 0, 0.2401], ["Ti", "3a", 0, 0, 0.747], ["Pt", "3a", 0, 0, 0.3671], ["Pt", "3a", 0, 0, 0.6191], ["Pt", "3a", 0, 0, 0.8701]], "relaxed_in": "r²SCAN", "starting_structure": "a calculated one from the Open Quantum Materials Database"}, "values": {"plasma_frequency_eV": 0.33, "rms_fermi_velocity_1e5_m_per_s": 2.03, "resistivity_times_mean_free_path_1e-16_ohm_m2": 963, "lowest_plasma_frequency_eV": 0.31, "highest_plasma_frequency_eV": 0.37, "resistivity_times_mean_free_path_along_best_axis_1e-16_ohm_m2": 828, "resistivity_times_mean_free_path_along_worst_axis_1e-16_ohm_m2": null}, "ground_state": {"method": "r²SCAN", "program": "dft", "energy_above_hull_meV_per_atom": 36, "magnetic_order": "none"}, "notes_on_the_results": {"notes": ["The plasma frequency is 0.31 eV in the ab plane and 0.37 along c, with a root mean square of 0.33. On their own k-mesh, these sums have 0.017 states per eV and atom at the Fermi level.", "The resistivity times λ is 1000 × 10⁻¹⁶ Ω m² in the ab plane and 828 along c, with a harmonic mean of 963. A product of over 999 isn't given as a value, since it is only rough, and the k-mesh's noise can make it far too low.", "In this method it has few carriers, whose number rests on a slight overlap of the bands, so these figures are only rough.", "The remaining notes are on the crystal's structure and ground state.", "The ground state's bands, in r²SCAN, touch or overlap only slightly, and that functional can close a real gap.", "Spin–orbit coupling takes the ground state's density of states at the Fermi level from 0.03 to 0.12 per eV per atom."]}, "run_times": {"this_property": ["r²SCAN single point with band energies, 2 runs (7 atoms, 196 k-points): 14 s (bands at 88 k-points) and 23 s (bands at 213 k-points) on 4 vCPUs (AMD EPYC).", "r²SCAN single point with band energies, 3 runs (7 atoms, 196 k-points): from 10 s (bands at 512 k-points) to 13 s (bands at 320 k-points) on 16 vCPUs (AMD EPYC), summing to 35 s.", "BoltzTraP2, band interpolation and Boltzmann transport, 3 runs (7 atoms, 5 bands): from 3 s (88 irreducible k-points) to 4 s (512 irreducible k-points) on 4 vCPUs (AMD EPYC), summing to 10 s.", "Together these used 12 vCPU-minutes."]}}